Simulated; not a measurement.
{"formula": "Cs3CoBr5", "space_group": "I4/mcm", "property": "phonon spectrum", "method": {"name": "harmonic phonons by finite displacements in r²SCAN+U+rVV10", "program": "The DFT code for the forces and phonopy 4.13 for the interpolation, with our own scripts for the force constants and sums", "known_error": "In our tests of r²SCAN on magnetic insulators, mostly with a U, the highest optical frequency at Γ, without any longitudinal shift, was typically 1% from the measured one and at worst 35% (17 crystals), and the entropy, which lacks the spins' part, up to 22% too low (4)."}, "notes": ["The force constants are from frozen waves at 3 distinct wavevectors, on a superlattice that is at least 13 Å across.", "The LO–TO splitting is from Born charges and ε∞ found by perturbation theory with PBEsol+U, on the crystal as relaxed in PBEsol+U, with a U of 3.32 eV on Co, so the longitudinal modes and the highest frequency are less sure than the rest.", "The optical frequencies at Γ are without the shift of the longitudinal modes.", "The sums over the modes are given whether or not the crystal survives to each temperature, and leave out anharmonicity, thermal expansion and the spins' part.", "An instability between the calculated wavevectors could be missed, as could a weak one to a uniform strain.", "The Debye temperature is that of a Debye spectrum with the same mean frequency, and can lie far from the usual one, which rests on the sound waves.", "The dispersion's lines are in the reciprocal axes of the conventional cell, and run from Γ up to the wave that doubles the primitive cell. A point with * is interpolated, which is least sure for the lowest branches, and can make a real mode imaginary. At ζ = 0 the longitudinal modes have their shift for that direction.", "Wavevectors q are in the reciprocal axes of the conventional cell.", "The remaining notes are on the crystal's structure and ground state.", "In our tests on five chlorides and bromides, the gap in r²SCAN with a U was up to 1.5 eV too narrow.", "r²SCAN+U+rVV10 can choose the wrong magnetic order, or give one to a crystal that really has none."], "caution": "The crystal's structure or ground state is in some doubt; see the notes after the results.", "structure": {"cell": {"a": 9.471, "c": 15.133}, "sites": [["Cs", "4a", 0, 0, 0.25], ["Cs", "8h", 0.1577, 0.6577, 0], ["Co", "4b", 0, 0.5, 0.25], ["Br", "4c", 0, 0, 0], ["Br", "16l", 0.1453, 0.6453, 0.3437]], "relaxed_in": "r²SCAN+U+rVV10 (U = 2.3 eV on Co)", "starting_structure": "a measured one from the Crystallography Open Database"}, "values": {"has_imaginary_modes": false, "highest_frequency_cm-1": 256, "optical_frequencies_at_gamma_cm-1": [23, 23, 33, 33, 42, 42, 42, 42, 44, 44, 44, 44, 45, 45, 52, 53, 54, 54, 58, 62, 62, 62, 67, 68, 68, 68, 68, 72, 72, 74, 75, 81, 81, 84, 85, 89, 89, 90, 90, 92, 93, 93, 98, 179, 179, 240, 240, 242, 242, 245, 246], "highest_longitudinal_frequency_at_gamma_cm-1": 255, "frequencies_at_zone_boundary_cm-1": {"q = (1/2, 1/2, 0)": [19, 28, 29, 34, 34, 35, 36, 37, 40, 40, 40, 41, 46, 46, 46, 47, 47, 51, 51, 56, 56, 59, 59, 59, 60, 63, 64, 65, 67, 67, 68, 73, 73, 73, 79, 84, 88, 89, 90, 90, 90, 91, 91, 95, 96, 102, 179, 180, 238, 241, 242, 246, 247, 249], "q = (0, 0, 1)": [31, 31, 33, 33, 35, 39, 40, 40, 41, 42, 42, 45, 48, 48, 49, 51, 52, 52, 53, 53, 55, 55, 59, 60, 60, 61, 62, 63, 63, 64, 64, 66, 66, 72, 81, 84, 84, 89, 89, 89, 89, 95, 95, 95, 96, 98, 180, 180, 238, 238, 244, 244, 245, 256]}, "dispersion_cm-1": {"(ζ, 0, 0)": {"ζ = 0": [0, 0, 0, 23, 23, 33, 33, 42, 42, 42, 42, 44, 44, 45, 45, 45, 46, 52, 53, 54, 54, 58, 62, 62, 62, 67, 68, 68, 68, 72, 72, 74, 75, 75, 81, 82, 84, 85, 89, 89, 91, 92, 92, 93, 98, 103, 179, 179, 240, 242, 242, 245, 246, 248], "ζ = 1/2*": [24, 26, 28, 30, 32, 35, 38, 38, 39, 42, 42, 43, 46, 46, 46, 48, 48, 50, 52, 54, 55, 57, 59, 59, 62, 63, 63, 63, 64, 67, 68, 72, 72, 73, 80, 83, 85, 87, 88, 91, 93, 95, 95, 95, 96, 97, 179, 179, 240, 240, 242, 245, 246, 249], "ζ = 1": [31, 31, 33, 33, 35, 39, 40, 40, 41, 42, 42, 45, 48, 48, 49, 51, 52, 52, 53, 53, 55, 55, 59, 60, 60, 61, 62, 63, 63, 64, 64, 66, 66, 72, 81, 84, 84, 89, 89, 89, 89, 95, 95, 95, 96, 98, 180, 180, 238, 238, 244, 244, 245, 256]}, "(ζ, ζ, 0)": {"ζ = 0": [0, 0, 0, 23, 23, 33, 33, 42, 42, 42, 42, 44, 44, 45, 45, 45, 46, 52, 53, 54, 54, 58, 62, 62, 62, 67, 68, 68, 68, 72, 72, 74, 75, 75, 81, 82, 84, 85, 89, 89, 91, 92, 92, 93, 98, 103, 179, 179, 240, 242, 242, 245, 246, 248], "ζ = 1/4*": [16, 21, 21, 29, 31, 32, 38, 39, 39, 40, 43, 43, 44, 46, 46, 47, 47, 47, 54, 55, 56, 57, 59, 62, 63, 63, 64, 68, 68, 70, 70, 71, 72, 79, 80, 83, 84, 86, 89, 90, 91, 92, 93, 94, 97, 102, 179, 179, 240, 240, 242, 245, 247, 248], "ζ = 1/2": [19, 28, 29, 34, 34, 35, 36, 37, 40, 40, 40, 41, 46, 46, 46, 47, 47, 51, 51, 56, 56, 59, 59, 59, 60, 63, 64, 65, 67, 67, 68, 73, 73, 73, 79, 84, 88, 89, 90, 90, 90, 91, 91, 95, 96, 102, 179, 180, 238, 241, 242, 246, 247, 249]}, "(0, 0, ζ)": {"ζ = 0": [0, 0, 0, 23, 23, 33, 33, 42, 42, 42, 42, 44, 44, 44, 45, 45, 45, 52, 53, 54, 54, 62, 62, 62, 62, 67, 68, 68, 68, 68, 72, 72, 75, 81, 81, 84, 85, 89, 89, 91, 91, 92, 93, 93, 93, 98, 179, 179, 240, 240, 242, 242, 246, 255], "ζ = 1/2*": [18, 18, 26, 31, 31, 35, 35, 40, 41, 43, 43, 43, 45, 45, 47, 49, 49, 50, 50, 55, 56, 60, 61, 61, 62, 63, 63, 65, 66, 66, 70, 70, 72, 76, 82, 82, 83, 88, 88, 91, 91, 94, 94, 94, 95, 98, 179, 180, 239, 239, 243, 243, 246, 255], "ζ = 1": [31, 31, 33, 33, 35, 39, 40, 40, 41, 42, 42, 45, 48, 48, 49, 51, 52, 52, 53, 53, 55, 55, 59, 60, 60, 61, 62, 63, 63, 64, 64, 66, 66, 72, 81, 84, 84, 89, 89, 89, 89, 95, 95, 95, 96, 98, 180, 180, 238, 238, 244, 244, 245, 256]}}, "density_of_states": {"bin_width_cm-1": 20, "percent_of_modes": [1, 14, 28, 20, 21, 0, 0, 0, 4, 0, 0, 2, 9]}, "mean_frequency_cm-1": 85, "mean_frequency_by_element_cm-1": {"Cs": 55, "Co": 181, "Br": 85}, "debye_temperature_of_the_mean_frequency_K": 164, "widest_gap_cm-1": 76, "branch_groups": [{"branches": 46, "range_cm-1": [0, 103], "kinetic_energy_percent": {"Br": 56, "Cs": 39}}, {"branches": 2, "range_cm-1": [179, 180], "kinetic_energy_percent": {"Br": 99}}, {"branches": 6, "range_cm-1": [238, 256], "kinetic_energy_percent": {"Co": 64, "Br": 36}}], "zero_point_energy_meV_per_atom": 15.9, "vibrational_free_energy_meV_per_atom": {"50 K": 13, "100 K": 2, "200 K": -35, "298 K": -84, "600 K": -278, "1000 K": -596}, "vibrational_entropy_J_per_K_mol_atoms": {"50 K": 13.7, "100 K": 27.1, "200 K": 42.9, "298 K": 52.6, "600 K": 69.8, "1000 K": 82.5}, "isochoric_heat_capacity_J_per_K_mol_atoms": {"50 K": 16.6, "100 K": 21.4, "200 K": 23.8, "298 K": 24.4, "600 K": 24.8, "1000 K": 24.9}, "isochoric_specific_heat_at_298_K_J_per_g_K": 0.256, "mean_on_site_force_constant_N_per_m": {"Cs": 26, "Co": 139, "Br": 49}, "rms_displacement_along_one_axis_at_298_K_Å": {"Cs": 0.172, "Co": 0.152, "Br": 0.182}, "rms_displacement_along_one_axis_at_0_K_Å": {"Cs": 0.052, "Co": 0.052, "Br": 0.059}, "rms_displacement_by_axis_at_298_K_Å": {"Cs": {"c": 0.178, "perpendicular to c": 0.169}, "Co": {"c": 0.136, "perpendicular to c": 0.159}, "Br": {"c": 0.179, "perpendicular to c": 0.184}}}, "ground_state": {"method": "r²SCAN+U+rVV10", "program": "dft", "energy_above_hull_meV_per_atom": 0, "magnetic_order": "ferromagnetic", "kind_of_order_is_decided_in_this_method": false}, "notes_on_the_results": {"notes": ["The zone's boundary is listed only where a wave doubles the cell. The softest mode there has 57% of its kinetic energy on Br, 32% on Cs and 11% on Co. Cs moves furthest.", "The forces are those of its calculated ferromagnetic order at 0 K.", "The remaining notes are on the crystal's structure and ground state.", "The magnetic order is undecided, since the lowest states are too close to rank with confidence.", "The gap depends on the order: in r²SCAN+U+rVV10 and on the same k-points, another state, with opposed spins and no net moment, has a gap that is 0.08 eV wider."]}, "run_times": {"this_property": ["r²SCAN+U+rVV10 single point, 29 runs (spin-polarised): from 18 s (18 atoms, 32 k-points) to 81 s (36 atoms, 16 k-points) on 16 vCPUs (AMD EPYC), summing to 26 min.", "PBEsol+U single point, 4 runs (18 atoms, spin-polarised): from 10 s (2×2×2 k-mesh, light settings) to 14 s (16 k-points) on 4 vCPUs (AMD EPYC), summing to 48 s.", "PBEsol+U search for the lowest filling of the orbitals, 2 runs (18 atoms, 9 k-points, spin-polarised, light settings): 10 to 46 s each on 4 vCPUs (AMD EPYC).", "PBEsol+U relaxation (18 atoms, 16 k-points, spin-polarised, 5 steps): 28 s on 4 vCPUs (AMD EPYC).", "PBEsol+U relaxation (18 atoms, 75 k-points, spin-polarised, 2 steps): 16 s on 16 vCPUs (AMD EPYC).", "PBEsol+U single point with band energies, 3 runs (18 atoms, 75 k-points, spin-polarised): from 18 s (bands at 12 k-points) to 25 s (bands at 33 k-points) on 16 vCPUs (AMD EPYC), summing to 64 s.", "PBEsol+U DFPT permittivity and Born charges with their ground state (18 atoms, 3×3×3 k-mesh, further k-points of its own for the field's response, spin-polarised): 59 s on 16 vCPUs (AMD EPYC).", "phonopy, phonon spectrum and thermal properties from given force constants (18 atoms): 3 s on 4 vCPUs (AMD EPYC).", "phonopy, phonon density of states from given force constants (18 atoms): 2 s on 4 vCPUs (AMD EPYC).", "phonopy, phonon dispersion from given force constants (18 atoms): 2 s on 4 vCPUs (AMD EPYC).", "Together these used 7.8 vCPU-hours."]}}